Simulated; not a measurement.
{"material": "amorphous SiO₂/largely crystalline HfO₂ with an oxide layer of 75% Zr and 25% B", "family": "dipole layers between amorphous silica and largely crystalline hafnia", "design": {"dopant": "B", "codopant": "Zr", "share": 75}, "added_cations_1e14_per_cm2": {"B": 1.81, "Zr": 5.44}, "method": "Learned potentials made this structure. NEP89 quenched the two films, and PET-MAD relaxed them, and then, with every mass set to 25 u, melted the middle of the stack at 5000 K, held it at 3200 K for 4.5 ps, cooled it to 1400 K in 9 ps and then to 100 K, and relaxed it. r²SCAN at 500 eV (PAW, Γ point, dipole correction) then relaxed it for up to 12 steps, towards 0.12 eV/Å. Atoms tagged 0 stayed where the potentials put them, and those tagged 2 moved as one body. The undoped stacks' and crystalline oxides' values were calculated beforehand in the DFT code, with the same PAW files. A threshold shift is the vacuum step of a blank, which is the same stack with a layer of HfO₂, less this stack's.", "check_against_measurements": "This method missed its check: for six elements, differences between mean shifts were 0.32 V off, where 0.25 was allowed and predicting no change gives 0.44. That supports a large change's direction, and not its size. The other quantities are unchecked. No measured shift was compared for B. No measured shift was compared for Zr.", "limits": "There is no silicon channel, gate metal or fixed charge, and the layer was put at the interface by hand. The potentials have no explicit long-range electrostatics. PET-MAD's energies favour large dipoles more than r²SCAN's do, so it probably exaggerates differences between layers. The slab's free faces can set its gap. The melt's height is fixed by an assumed volume for each oxide, which the added thickness mostly repeats.", "note": "This is one small glass. Its step scatters from glass to glass by 0.6 to 1.2 V, depending on the layer, so only the mean of many is a prediction. A state's shares are as the DFT code divides it among the atoms, and another division would give other shares.", "zero_of_the_shifts": "The blank only adds HfO₂ to HfO₂, which should shift nothing, yet its vacuum step lies 0.26 ± 0.05 V from that of the stack with no layer, for an unknown cause. So the zero of these shifts is unsure by about that much, and those from the blank were mostly more negative than the measured ones. This layer's mean shift is negative from the blank and positive from the stack with no layer, so the calculation doesn't show which way it moves a threshold.", "threshold_shift_of_all_cells_V": {"mean": -0.106, "standard_error": 0.074, "cells": 128, "mean_from_the_stack_with_no_layer": 0.158}, "r2SCAN": {"vacuum_step_hafnia_less_silica_eV": -1.251, "slab_gap_eV": 4.319, "highest_filled_state_shares": {"O": 0.95, "Si": 0.0, "Hf": 0.04, "Zr": 0.01, "B": 0.0}, "lowest_empty_state_shares": {"O": 0.34, "Si": 0.01, "Hf": 0.03, "Zr": 0.62, "B": 0.0}, "threshold_shift_V": -0.016, "largest_force_left_eV_per_angstrom": 0.063, "dopants": {"B": {"effective_coordination_number": 2.95, "oxygen_bond_angstrom": 1.378, "share_of_its_oxygens_on_Si": 0.67, "share_of_its_oxygens_on_Hf": 0.33}, "Zr": {"effective_coordination_number": 5.11, "oxygen_bond_angstrom": 2.069, "share_of_its_oxygens_on_Si": 0.3, "share_of_its_oxygens_on_Hf": 0.52}}, "Si_O_Si_bridges": 42, "oxygens_on_one_Si": 12, "O_O_bonds": 0}, "structure_from_the_learned_potentials": {"cell_angstrom": [10.5, 10.5, 29.0], "elements": "O O Si O O O O O O Si Si O Si Si Si O O O Si O O O Si O O O Si Si O O Si O O O Si O Si O O Si O O O O O Si O Si O Si Si O O Si Si Si O O O O O Si O O O O Si Si O O O O Hf O O Hf Hf O O Hf O O O Hf O O O O O O O O O Hf O O O Hf Hf O O Hf O Hf O O Hf O Hf O Hf O O O Hf O Hf Hf O O O O O Hf Hf O Hf Hf Hf Hf O O O O O O Hf O O O O Hf O O O O Zr O O Zr Zr O O O O B O O B O O O Zr O Zr Zr O", "tags": "01111011100000101111101111100001011011100010001001100011011011101101010121122121111122211211222211222111122221212111122222112112111111221122222211111111111111111111111", "positions_angstrom": [[4.499, 5.243, 8.077], [1.87, 2.704, 9.87], [5.882, 5.09, 12.574], [7.202, 4.492, 13.384], [5.554, 9.008, 11.329], [5.368, 9.921, 7.907], [9.833, 2.617, 12.02], [9.977, 7.006, 10.527], [8.664, 4.862, 11.002], [0.792, 3.009, 8.728], [7.914, 2.068, 6.453], [8.447, 5.785, 8.587], [2.76, 0.124, 5.713], [0.438, 2.083, 5.943], [8.615, 6.211, 10.116], [2.792, 8.955, 5.3], [3.097, 6.536, 15.15], [9.241, 8.205, 12.917], [0.301, 3.3, 13.133], [7.484, 7.318, 10.424], [1.004, 8.957, 11.405], [0.823, 3.657, 5.558], [3.975, 9.396, 11.193], [5.989, 0.837, 9.913], [7.71, 1.105, 14.535], [7.656, 2.499, 10.66], [2.558, 3.593, 11.046], [3.788, 9.513, 8.1], [1.086, 4.467, 8.009], [6.609, 2.054, 5.448], [2.963, 7.455, 6.13], [4.914, 6.942, 10.004], [4.731, 3.863, 5.823], [5.92, 1.536, 12.4], [4.569, 5.377, 9.765], [4.02, 1.155, 5.294], [4.142, 5.255, 15.045], [0.634, 2.283, 14.33], [3.794, 2.754, 11.584], [8.201, 5.135, 7.13], [9.337, 1.757, 5.7], [6.716, 5.608, 6.561], [6.949, 8.678, 14.758], [8.079, 3.522, 7.157], [2.84, 0.066, 7.332], [6.01, 0.874, 8.323], [5.62, 4.702, 10.942], [5.057, 2.26, 5.981], [9.622, 5.495, 6.359], [9.024, 3.286, 10.794], [4.318, 1.578, 12.532], [3.342, 8.028, 7.607], [1.396, 0.926, 5.253], [5.08, 5.308, 6.548], [6.926, 1.176, 11.196], [8.481, 4.719, 14.424], [7.493, 1.018, 7.644], [3.11, 4.943, 10.324], [3.347, 3.996, 15.708], [1.676, 6.366, 6.147], [6.078, 6.708, 12.486], [6.023, 7.487, 11.071], [9.849, 3.113, 9.43], [4.261, 6.503, 5.75], [3.471, 9.548, 9.685], [9.933, 4.546, 13.706], [0.707, 5.04, 6.497], [10.355, 7.854, 11.827], [0.707, 1.94, 7.525], [1.554, 3.902, 12.28], [5.08, 1.998, 7.594], [3.973, 1.74, 14.061], [9.042, 4.83, 22.208], [5.693, 10.434, 20.018], [8.608, 6.312, 14.842], [3.79, 2.243, 23.314], [7.29, 2.244, 23.316], [3.211, 8.199, 12.04], [5.539, 6.192, 23.689], [1.991, 9.085, 18.198], [1.904, 10.346, 20.048], [5.372, 7.74, 19.504], [0.267, 7.921, 18.375], [9.052, 9.049, 18.352], [0.286, 8.966, 21.932], [9.043, 3.388, 23.738], [3.79, 8.965, 21.929], [2.322, 7.716, 19.617], [3.711, 10.253, 18.412], [3.794, 6.244, 21.73], [3.532, 8.016, 17.093], [8.82, 7.673, 19.784], [7.284, 8.964, 21.931], [9.034, 10.078, 22.215], [7.288, 6.246, 21.73], [9.035, 0.944, 23.688], [1.952, 5.148, 20.072], [0.117, 6.356, 19.616], [5.538, 10.082, 22.218], [7.294, 3.715, 21.922], [2.039, 3.385, 23.732], [0.374, 1.196, 19.55], [3.7, 2.605, 18.032], [5.561, 3.928, 18.227], [8.968, 5.17, 19.99], [0.29, 6.246, 21.729], [5.542, 4.832, 22.207], [5.539, 0.947, 23.695], [0.287, 7.489, 23.318], [9.086, 10.401, 20.045], [3.788, 7.49, 23.318], [5.684, 3.04, 16.341], [9.034, 8.634, 23.743], [5.595, 5.132, 20.088], [9.312, 3.53, 17.761], [9.118, 8.158, 16.447], [7.157, 6.52, 19.55], [0.288, 2.242, 23.312], [2.038, 6.19, 23.685], [3.792, 3.714, 21.92], [2.038, 0.943, 23.685], [0.286, 0.995, 21.729], [7.424, 0.141, 18.06], [7.427, 1.414, 19.686], [7.285, 7.489, 23.319], [9.274, 2.442, 19.607], [2.1, 3.914, 18.432], [2.038, 10.077, 22.213], [5.588, 9.532, 18.199], [3.834, 6.492, 19.672], [0.313, 5.026, 18.027], [7.374, 2.854, 18.171], [4.56, 4.838, 13.491], [0.254, 10.358, 17.911], [3.796, 0.995, 21.731], [2.038, 8.633, 23.741], [3.78, 1.305, 19.675], [2.033, 2.45, 19.895], [7.286, 0.995, 21.732], [0.29, 3.715, 21.918], [5.535, 8.636, 23.747], [2.042, 4.829, 22.207], [9.038, 6.192, 23.687], [5.541, 3.39, 23.733], [5.397, 0.426, 16.565], [7.903, 0.031, 11.755], [7.087, 7.12, 15.984], [1.087, 7.247, 12.867], [10.04, 9.921, 14.711], [8.081, 9.932, 13.67], [0.365, 1.027, 15.877], [5.54, 2.431, 19.727], [3.643, 0.216, 12.008], [5.528, 5.918, 15.647], [2.262, 0.706, 16.258], [1.889, 8.168, 12.144], [1.521, 8.111, 15.947], [7.019, 5.463, 17.874], [2.8, 7.523, 16.035], [3.789, 5.151, 18.181], [0.698, 2.542, 17.704], [9.158, 1.688, 16.769], [10.257, 7.896, 14.922], [7.085, 8.111, 17.82], [3.875, 1.926, 15.982], [7.112, 1.614, 16.334], [8.436, 3.919, 15.827]]}, "structure_after_r2SCAN": {"cell_angstrom": [10.5, 10.5, 29.0], "elements": "O O Si O O O O O O Si Si O Si Si Si O O O Si O O O Si O O O Si Si O O Si O O O Si O Si O O Si O O O O O Si O Si O Si Si O O Si Si Si O O O O O Si O O O O Si Si O O O O Hf O O Hf Hf O O Hf O O O Hf O O O O O O O O O Hf O O O Hf Hf O O Hf O Hf O O Hf O Hf O Hf O O O Hf O Hf Hf O O O O O Hf Hf O Hf Hf Hf Hf O O O O O O Hf O O O O Hf O O O O Zr O O Zr Zr O O O O B O O B O O O Zr O Zr Zr O", "tags": "01111011100000101111101111100001011011100010001001100011011011101101010121122121111122211211222211222111122221212111122222112112111111221122222211111111111111111111111", "positions_angstrom": [[4.499, 5.243, 8.077], [1.883, 2.752, 9.861], [5.798, 5.252, 12.489], [7.124, 4.646, 13.256], [5.53, 9.135, 11.273], [5.368, 9.921, 7.907], [9.754, 2.763, 12.015], [9.936, 7.206, 10.438], [8.726, 5.007, 10.981], [0.792, 3.009, 8.728], [7.914, 2.068, 6.453], [8.447, 5.785, 8.587], [2.76, 0.124, 5.713], [0.438, 2.083, 5.943], [8.61, 6.333, 10.072], [2.792, 8.955, 5.3], [3.018, 6.841, 14.976], [9.199, 8.5, 12.789], [0.242, 3.53, 13.051], [7.443, 7.417, 10.33], [1.008, 9.13, 11.308], [0.823, 3.657, 5.558], [3.947, 9.513, 11.175], [5.943, 0.943, 9.899], [7.668, 1.408, 14.395], [7.574, 2.711, 10.598], [2.521, 3.74, 10.986], [3.788, 9.513, 8.1], [1.086, 4.467, 8.009], [6.609, 2.054, 5.448], [2.963, 7.455, 6.13], [4.872, 7.063, 9.929], [4.731, 3.863, 5.823], [5.873, 1.684, 12.359], [4.527, 5.491, 9.722], [4.02, 1.155, 5.294], [4.027, 5.534, 14.909], [0.641, 2.556, 14.254], [3.777, 2.934, 11.528], [8.201, 5.135, 7.13], [9.337, 1.757, 5.7], [6.716, 5.608, 6.561], [6.876, 8.966, 14.657], [8.079, 3.522, 7.157], [2.84, 0.066, 7.332], [6.01, 0.874, 8.323], [5.578, 4.835, 10.876], [5.057, 2.26, 5.981], [9.622, 5.495, 6.359], [8.992, 3.415, 10.75], [4.267, 1.736, 12.457], [3.342, 8.028, 7.607], [1.396, 0.926, 5.253], [5.08, 5.308, 6.548], [6.884, 1.37, 11.142], [8.391, 4.988, 14.258], [7.493, 1.018, 7.644], [3.055, 5.09, 10.262], [3.185, 4.302, 15.574], [1.676, 6.366, 6.147], [6.026, 6.862, 12.405], [5.989, 7.617, 10.982], [9.844, 3.137, 9.421], [4.261, 6.503, 5.75], [3.432, 9.592, 9.667], [9.869, 4.778, 13.612], [0.707, 5.04, 6.497], [10.312, 8.08, 11.722], [0.707, 1.94, 7.525], [1.477, 4.101, 12.164], [5.08, 1.998, 7.594], [3.85, 1.932, 13.961], [8.943, 5.302, 21.99], [5.621, 10.872, 19.81], [8.472, 6.59, 14.601], [3.692, 2.715, 23.096], [7.192, 2.716, 23.098], [3.175, 8.343, 12.048], [5.44, 6.664, 23.471], [1.92, 9.53, 17.94], [1.811, 10.804, 19.821], [5.276, 8.168, 19.296], [0.202, 8.366, 18.215], [8.951, 9.436, 18.154], [0.188, 9.438, 21.714], [8.944, 3.859, 23.52], [3.691, 9.437, 21.711], [2.287, 8.193, 19.377], [3.647, 10.644, 18.246], [3.695, 6.716, 21.512], [3.459, 8.411, 16.856], [8.727, 8.098, 19.596], [7.186, 9.436, 21.713], [8.936, 10.55, 21.997], [7.189, 6.717, 21.512], [8.937, 1.416, 23.47], [1.859, 5.606, 19.844], [0.025, 6.776, 19.398], [5.439, 10.554, 22.0], [7.196, 4.187, 21.704], [1.94, 3.857, 23.514], [0.276, 1.626, 19.349], [3.592, 3.001, 17.852], [5.461, 4.339, 18.009], [8.869, 5.604, 19.778], [0.192, 6.718, 21.511], [5.444, 5.304, 21.989], [5.44, 1.419, 23.477], [0.188, 7.961, 23.1], [8.986, 10.83, 19.839], [3.69, 7.962, 23.1], [5.55, 3.403, 16.151], [8.935, 9.105, 23.525], [5.506, 5.572, 19.863], [9.224, 3.928, 17.588], [9.04, 8.271, 16.352], [7.057, 6.959, 19.344], [0.19, 2.714, 23.094], [1.939, 6.662, 23.467], [3.694, 4.186, 21.702], [1.94, 1.415, 23.467], [0.187, 1.467, 21.511], [7.343, 0.552, 17.845], [7.322, 1.836, 19.471], [7.186, 7.961, 23.101], [9.177, 2.871, 19.409], [2.002, 4.33, 18.214], [1.939, 10.549, 21.995], [5.513, 9.942, 17.997], [3.735, 6.922, 19.447], [0.21, 5.435, 17.811], [7.274, 3.279, 17.974], [4.458, 5.042, 13.383], [0.115, 10.753, 17.718], [3.697, 1.467, 21.513], [1.939, 9.105, 23.523], [3.675, 1.723, 19.47], [1.93, 2.901, 19.706], [7.187, 1.467, 21.514], [0.192, 4.187, 21.7], [5.437, 9.108, 23.529], [1.943, 5.301, 21.989], [8.94, 6.664, 23.469], [5.442, 3.861, 23.515], [5.307, 0.825, 16.378], [7.9, 0.248, 11.654], [7.0, 7.375, 15.858], [0.996, 7.428, 12.782], [9.904, 10.17, 14.671], [8.01, 10.202, 13.584], [0.249, 1.319, 15.77], [5.437, 2.863, 19.513], [3.616, 0.369, 11.927], [5.421, 6.179, 15.503], [2.15, 0.934, 16.198], [1.848, 8.321, 12.081], [1.427, 8.4, 15.747], [6.948, 5.887, 17.662], [2.723, 7.854, 15.835], [3.694, 5.558, 17.965], [0.617, 2.926, 17.514], [9.069, 2.086, 16.605], [10.156, 8.134, 14.792], [6.998, 8.518, 17.634], [3.743, 2.226, 15.862], [7.031, 2.028, 16.139], [8.285, 4.248, 15.685]]}, "run_times": ["melt and quench of 2 cells with the learned potential PET-MAD, 64 runs (167 atoms): 2,121 to 6,222 s each on 4 vCPUs (AMD EPYC, Intel Xeon).", "r²SCAN relaxation, 128 runs (167 atoms): 126 to 1,137 s each on 16 vCPUs (AMD EPYC, Intel Xeon).", "HSE06 single point, 4 runs (167 atoms): 639 to 1,405 s each on 16 vCPUs (AMD EPYC, Intel Xeon)."]}